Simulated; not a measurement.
{"property": "hyperfine couplings of a paramagnetic defect, as ESR and ENDOR would see them", "host": "bixbyite Y₂O₃", "formula": "Y2O3", "defect": "Co on a site of Y", "symbol": "Co_Y", "charge": 0, "spin_S": "2", "lies_on": "site 1 of Y's 2 kinds (6 O at a mean 2.28 Å in the crystal)", "method": "Every coupling is calculated by DFT, and not measured, in the plane-wave PAW program VASP 6.6.1 (a patched build), with the tensors as in Szász, Hornos, Marsman and Gali (Phys. Rev. B 88, 075202). Each is under its method's name: the screened hybrid HSE06; DD-PBE0, an unscreened hybrid with a share of 1/ε∞ = 0.267 of exact exchange (with ε∞ from r²SCAN in our DFT code); the meta-GGA r²SCAN; or the GGA PBEsol. With less exact exchange a trapped carrier tends to spread further. The cell has 160 sites, on r²SCAN's lattice from our DFT code, with the Γ point alone, a cutoff of 400 eV and the PAW files Co_pv, O and Y_sv. The starting structure and the spin came from an earlier search over sites, shapes and spins, in r²SCAN and HSE06 in our DFT code. HSE06 relaxed it at that spin, aiming at forces under 0.05 eV/Å. Each method was then made self-consistent at that one structure and spin, from HSE06's orbitals. The contact term includes VASP's perturbative term for the core's polarisation at Co and O, which VASP finds with a GGA's potential in every method. It leaves out the frozen core's polarisation at Y. No zero-field splitting is given, since this method can't give one for spins on heavier atoms or on separate anions. The calculation is scalar-relativistic, with no spin–orbit coupling, and so has no g shift and no orbital term. It has no vibrations either. Nuclear spins, moments and abundances are from EasySpin's table, after Stone (IAEA INDC(NDS)-0658 and 0650).", "lab_check": "For transition-metal guests' own nuclei, the method missed its check against 28 measured couplings: HSE06's median error in a coupling's size was 39%, with 8 within 30%. DD-PBE0's was 39%, r²SCAN's 51% and PBEsol's 48%. Even the 16 d³ and d⁵ ions of V to Fe, which have little orbital moment, were all too small in size in HSE06, by 30 to 57%. The 5 d⁷ and d⁸ ions of Co, Ni and Cu, whose orbital term is left out, were all too large, by 15 to 216%. For nuclei other than transition-metal guests' own, the method passed its check against 73 measured couplings of 45 centres: HSE06's median error in a coupling's size was 7%, with 65 within 30%. DD-PBE0's was 7%, r²SCAN's 10% and PBEsol's 19%. HSE06's median error in 16 measured quadrupole couplings' sizes was 8%, and 58 of 71 centres had the point group of their source's model. Signs weren't checked, and many of the measured values were read from abstracts or from others' tables. Another 8 measured centres have no finished calculation.", "known_error": "In tests in HSE06 on a few centres, the largest coupling of the atom with the most spin changed by up to 7% in a cell twice as large (5 centres, in SiC, AlN, Si₃N₄ and HfO₂), by up to 3% with a higher cutoff and finer grids (9 centres), and by under 1% when relaxed further (10). In the first two of those tests, weaker couplings changed by up to 11% and 6%. All of those were at the Γ point. For five more centres in smaller cells of InGaZnO₄, In₂O₃ and ZnO, three of them at a mean-value point, the higher cutoff and finer grids changed none by over 4%. In narrower gaps the spin reaches further, and the errors are larger: for Se⁺ in Si, in PBEsol, 512 sites on a mesh changed the nearest Si's coupling by about 20%, and a weaker one by over a factor of two. Each PAW file was tested on a few small radicals or free ions, against all-electron X2C in PySCF in the same functional, with the coupling's operator by our own code. Each isotope below has VASP's error in a for the worst test with s-like spin, and for the worst with pure p or d spin, whose a comes from polarisation alone, where there was such a test. Those errors are percentages of the all-electron HSE06 value, and a positive one lies on the side away from zero. With p or d spin, much of r²SCAN's and PBEsol's difference from HSE06 in a is this error in the core's treatment, so b and the atoms' spins compare the functionals more fairly. The field gradients weren't tested in that way. Quadrupole couplings of B, Zn, Ga, Ge and In may be somewhat off. Searching 47 defects again, with three times the random moves, found a state that was over 0.1 eV lower at 5 of their 154 stable charges (3%), all in oxides.", "definitions": "Couplings are for H = S·A·I, with the state's whole spin S, and include the sign of the isotope's magnetic moment. The isotropic part a is the contact term. The axial part b is half of the dipolar principal value of largest size, so an axial tensor has a + 2b along its axis and a − b across it. At g = 2, 28.0 MHz splits a line by 1 mT. Vzz is the electric field gradient's principal value of largest size, and η is |Vxx − Vyy|/|Vzz|. In the methods other than HSE06, b and Vzz are from the principal values whose axes lie nearest to HSE06's. An atom's spin is the net spin, in electrons, of all the space that is nearer to it than to any other atom, so a vacancy's is shared among its neighbours. The parts by angular momentum are those within its PAW sphere, which misses much of a diffuse orbital and can take in some of a neighbour's. Places are in Å from the defect's middle. They and the axes are in the Cartesian frame of the primitive cell below. A small v is a vacancy.", "notes": ["Spin lies in the d shell of Co. Except in high-spin d⁵ and octahedral d³, the missing orbital term can change its couplings by up to a factor of three, or even their sign."], "structure_in_HSE06": {"in_words": "One Co lies on a 6-fold site of Y, with 6 O at 2.02 to 2.19 Å.", "atoms_as_element_x_y_z_spin": ["Co 0.00 0.00 0.00 3.22", "O -1.32 1.26 -0.86 0.17", "O 1.33 -1.27 0.85 0.17", "O 0.96 1.43 1.33 0.10", "O -1.35 -0.96 1.41 0.10", "O -0.96 -1.44 -1.34 0.10", "O 1.36 0.95 -1.42 0.10"]}, "spin_on_all_atoms_by_element": {"HSE06": {"Co": 3.22, "O": 0.76, "Y": 0.02}, "DD-PBE0": {"Co": 3.23, "O": 0.75, "Y": 0.02}, "r²SCAN": {"Co": 3.09, "O": 0.88, "Y": 0.03}, "PBEsol": {"Co": 2.96, "O": 0.98, "Y": 0.05}}, "isotopes": {"⁵⁹Co": {"I": "7/2", "γ/2π_MHz/T": 10.077, "Q_barn": 0.42, "natural_abundance_percent": 100.0, "tests_on_radicals": {"with pure d spin": {"all_electron_a_in_HSE06_MHz": -307, "VASP's_error_percent": {"HSE06": 6, "r²SCAN": 34, "PBEsol": 7}}}}, "¹⁷O": {"I": "5/2", "γ/2π_MHz/T": -5.774, "Q_barn": -0.0256, "natural_abundance_percent": 0.038, "tests_on_radicals": {"with s-like spin": {"all_electron_a_in_HSE06_MHz": -275, "VASP's_error_percent": {"HSE06": 3, "r²SCAN": 15, "PBEsol": 6}}, "with pure p spin": {"all_electron_a_in_HSE06_MHz": -58.8, "VASP's_error_percent": {"HSE06": 5, "r²SCAN": 69, "PBEsol": 19}}, "VASP's_error_in_b_in_HSE06_percent": 2}}, "⁸⁹Y": {"I": "1/2", "γ/2π_MHz/T": -2.095, "natural_abundance_percent": 100.0, "tests_on_radicals": {"with pure d spin": "none", "with s-like spin": {"all_electron_a_in_HSE06_MHz": -782, "VASP's_error_percent": {"HSE06": 3, "r²SCAN": 4, "PBEsol": 3}}, "VASP's_error_in_b_in_HSE06_percent": 8}}}, "about_the_shells": "No symmetry was imposed on the runs. The approximate point group has those of the crystal's operations that keep the nearby atoms within 0.07 Å (0.2 Å in a flexible network, if its bonds match), and the main spins and their couplings within 15%, in HSE06 or on a mesh if one was run. Spins and tensors are averaged over it, since the supercell and its k-point often have less symmetry than the defect. Where they split like nuclei by more than that, the group found is too low. A shell is the nuclei of one element that lie about as far from the defect's middle and whose principal values match within about 5% of the largest, by symmetry or by chance. Its values are their mean, and its place, neighbours and axis are those of one of them. Only the defect's own atoms, those with the most spin and the most strongly coupled are given, and none that lies nearly as close to the defect's image in the next cell. The values are for one frozen structure, whose spin can be gathered on fewer atoms than ESR finds. A real centre that hops or tunnels between like distortions shows their average, and one on another of the host's sites may differ.", "approximate_point_group": "Ci", "shells": [{"nucleus": "⁵⁹Co", "count": 1, "role": "the defect's own and the one with the most spin in HSE06", "place_Å": "0.00 0.00 0.00", "neighbours": "6 O at 2.02 to 2.19 Å", "spin_on_each_atom": {"HSE06": 3.216, "DD-PBE0": 3.232, "r²SCAN": 3.092, "PBEsol": 2.961}, "spin_in_its_sphere_in_HSE06": {"s": 0.003, "p": 0.001, "d": 3.186}, "isotropic_a_MHz": {"HSE06": -165, "DD-PBE0": -168, "r²SCAN": -136, "PBEsol": -121}, "core's_part_of_a_in_HSE06_MHz": -212, "axial_b_MHz": {"HSE06": 44.1, "DD-PBE0": 44.4, "r²SCAN": 38.9, "PBEsol": 40.1}, "principal_values_in_HSE06_MHz": [-230, -188, -76.7], "axis_of_b_in_HSE06": "0.57 -0.58 0.58", "quadrupole_coupling_eQVzz/h_MHz": {"HSE06": 155, "DD-PBE0": 157, "r²SCAN": 130, "PBEsol": 138}, "η_in_HSE06": 0.41}, {"nucleus": "¹⁷O", "count": 2, "place_Å": "1.33 -1.27 0.85", "from_the_nearest_atom_with_the_most_spin_Å": 2.02, "neighbours": "1 Co at 2.02 Å and 3 Y at 2.32 to 2.36 Å", "spin_on_each_atom": {"HSE06": 0.172, "DD-PBE0": 0.17, "r²SCAN": 0.196, "PBEsol": 0.214}, "spin_in_its_sphere_in_HSE06": {"s": 0.007, "p": 0.145}, "isotropic_a_MHz": {"HSE06": -13.0, "DD-PBE0": -13.1, "r²SCAN": -15.6, "PBEsol": -11.6}, "core's_part_of_a_in_HSE06_MHz": 5.93, "axial_b_MHz": {"HSE06": -3.71, "DD-PBE0": -3.75, "r²SCAN": -3.35, "PBEsol": -2.31}, "principal_values_in_HSE06_MHz": [-20.4, -9.57, -9.05], "axis_of_b_in_HSE06": "0.66 -0.65 0.38", "quadrupole_coupling_eQVzz/h_MHz": {"HSE06": -2.96, "DD-PBE0": -3.0, "r²SCAN": -2.69, "PBEsol": -2.19}, "η_in_HSE06": 0.23}, {"nucleus": "¹⁷O", "count": 4, "place_Å": "1.36 0.95 -1.42", "from_the_nearest_atom_with_the_most_spin_Å": 2.19, "neighbours": "1 Co at 2.19 Å and 3 Y at 2.25 to 2.31 Å", "spin_on_each_atom": {"HSE06": 0.099, "DD-PBE0": 0.098, "r²SCAN": 0.111, "PBEsol": 0.122}, "spin_in_its_sphere_in_HSE06": {"s": 0.006, "p": 0.086}, "isotropic_a_MHz": {"HSE06": -10.5, "DD-PBE0": -10.5, "r²SCAN": -12.0, "PBEsol": -10.2}, "core's_part_of_a_in_HSE06_MHz": 3.43, "axial_b_MHz": {"HSE06": -3.97, "DD-PBE0": -3.95, "r²SCAN": -3.98, "PBEsol": -3.77}, "principal_values_in_HSE06_MHz": [-18.5, -7.39, -5.73], "axis_of_b_in_HSE06": "0.65 0.45 -0.61", "quadrupole_coupling_eQVzz/h_MHz": {"HSE06": -2.91, "DD-PBE0": -2.92, "r²SCAN": -2.89, "PBEsol": -2.76}, "η_in_HSE06": 0.11}, {"nucleus": "⁸⁹Y", "count": 2, "place_Å": "-2.62 2.97 0.03", "from_the_nearest_atom_with_the_most_spin_Å": 3.96, "neighbours": "6 O at 2.23 to 2.33 Å", "spin_on_each_atom": {"HSE06": 0.004, "DD-PBE0": 0.004, "r²SCAN": 0.004, "PBEsol": 0.006}, "spin_in_its_sphere_in_HSE06": {"s": 0.001, "p": 0.003, "d": 0.003, "f": 0.001}, "isotropic_a_MHz": {"HSE06": -0.82, "DD-PBE0": -0.81, "r²SCAN": -1.04, "PBEsol": -1.1}, "axial_b_MHz": {"HSE06": -0.2, "DD-PBE0": -0.2, "r²SCAN": -0.23, "PBEsol": -0.24}, "principal_values_in_HSE06_MHz": [-1.22, -0.65, -0.59], "axis_of_b_in_HSE06": "-0.49 0.74 0.46"}, {"nucleus": "⁸⁹Y", "count": 4, "place_Å": "2.24 0.00 2.59", "from_the_nearest_atom_with_the_most_spin_Å": 3.43, "neighbours": "6 O at 2.25 to 2.34 Å", "spin_on_each_atom": {"HSE06": 0.001, "DD-PBE0": 0.001, "r²SCAN": 0.002, "PBEsol": 0.005}, "spin_in_its_sphere_in_HSE06": {"p": 0.002, "d": -0.001}, "isotropic_a_MHz": {"HSE06": -0.75, "DD-PBE0": -0.71, "r²SCAN": -1.03, "PBEsol": -1.53}, "axial_b_MHz": {"HSE06": -0.15, "DD-PBE0": -0.14, "r²SCAN": -0.19, "PBEsol": -0.26}, "principal_values_in_HSE06_MHz": [-1.04, -0.67, -0.53], "axis_of_b_in_HSE06": "0.52 0.12 0.84"}, {"nucleus": "⁸⁹Y", "count": 2, "place_Å": "-2.98 0.01 2.63", "from_the_nearest_atom_with_the_most_spin_Å": 3.97, "neighbours": "6 O at 2.25 to 2.34 Å", "spin_on_each_atom": {"HSE06": 0.002, "DD-PBE0": 0.002, "r²SCAN": 0.003, "PBEsol": 0.004}, "spin_in_its_sphere_in_HSE06": {"p": 0.002, "d": 0.002, "f": 0.001}, "isotropic_a_MHz": {"HSE06": -0.49, "DD-PBE0": -0.47, "r²SCAN": -0.62, "PBEsol": -0.71}, "axial_b_MHz": {"HSE06": -0.12, "DD-PBE0": -0.12, "r²SCAN": -0.15, "PBEsol": -0.16}, "principal_values_in_HSE06_MHz": [-0.73, -0.4, -0.32], "axis_of_b_in_HSE06": "0.71 -0.55 -0.44"}, {"nucleus": "⁸⁹Y", "count": 2, "place_Å": "-0.02 2.63 2.97", "from_the_nearest_atom_with_the_most_spin_Å": 3.97, "neighbours": "6 O at 2.24 to 2.34 Å", "spin_on_each_atom": {"HSE06": 0.002, "DD-PBE0": 0.002, "r²SCAN": 0.003, "PBEsol": 0.004}, "spin_in_its_sphere_in_HSE06": {"p": 0.002, "d": 0.002}, "isotropic_a_MHz": {"HSE06": -0.38, "DD-PBE0": -0.37, "r²SCAN": -0.48, "PBEsol": -0.57}, "axial_b_MHz": {"HSE06": -0.12, "DD-PBE0": -0.12, "r²SCAN": -0.14, "PBEsol": -0.15}, "principal_values_in_HSE06_MHz": [-0.61, -0.3, -0.23], "axis_of_b_in_HSE06": "-0.56 0.38 0.73"}], "agreement_between_methods": {"about": "Each is against HSE06. The overlap is 1 − Σ|s − s′|/Σ(|s| + |s′|) over all atoms, and is 1 where their spins are the same. The counts and the mean are over the shells above that have a principal value of 5 MHz or more in HSE06, and the mean is of the changes' sizes, in the principal value whose axis lies nearest to that of HSE06's largest. DD-PBE0 has nearly HSE06's share of exact exchange in this host, so their agreement is little test.", "DD-PBE0": {"overlap_of_the_atoms'_spins": 1.0, "shells_with_the_same_sign_of_a": "3 of 3", "same_strongest_shell": true, "mean_change_in_the_largest_principal_value_percent": 1}, "r²SCAN": {"overlap_of_the_atoms'_spins": 0.97, "shells_with_the_same_sign_of_a": "3 of 3", "same_strongest_shell": true, "mean_change_in_the_largest_principal_value_percent": 11}, "PBEsol": {"overlap_of_the_atoms'_spins": 0.94, "shells_with_the_same_sign_of_a": "3 of 3", "same_strongest_shell": true, "mean_change_in_the_largest_principal_value_percent": 15}}, "host_crystal": {"space_group": "Ia-3", "primitive_cell_Å": ["5.3045 5.3045 5.3045", "5.3045 -5.3045 -5.3045", "-5.3045 5.3045 -5.3045"], "supercell_matrix": [[-1, 1, 0], [0, -1, 1], [1, 2, 1]], "nearest_image_Å": 15}, "run_times": ["a rough start in PBEsol or PBEsol+U, an HSE06 relaxation, and the couplings in HSE06 and then in the three other methods, in VASP (160 atoms): 6,934 s on 32 vCPUs (AMD EPYC)."]}